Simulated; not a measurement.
{"formula": "C11H11N3O", "space_group": "P2_1", "property": "Bader charges", "method": {"name": "r²SCAN+rVV10, with Bader's analysis of the density", "program": "our DFT code", "known_error": "In our tests on over 100 crystals, our DFT code's and VASP's mean charges of an element differed by 0.01 e in the median, and by about 0.3 e at most, in perchlorates, where our DFT code's match a calculation with all the electrons."}, "notes": ["Sites are numbered by element in the order of the structure's list, and are given only where an element's atoms differ by 0.05 e or more.", "A Bader charge is not an oxidation state: in a salt it's usually smaller, and in an alloy it also counts how the atoms share the space.", "Our own script averages the atoms' charges, and gives any maximum of the density on a bond between two like atoms of a non-metal or metalloid to those atoms.", "The remaining notes are on the crystal's structure and ground state.", "In a crystal of molecules, the gap in r²SCAN+rVV10 was typically 35 to 45% narrower than by G₀W₀ in our tests."], "values": {"mean_charges_e": {"C": 0.2, "H": 0.17, "O": -1.27, "N": -0.94}, "charges_of_unlike_sites_e": {"C1": -0.01, "C2": 0.59, "C3": -0.02, "C4": -0.01, "C5": -0.05, "C6": -0.04, "C7": -0.03, "C8": -0.04, "C9": -0.04, "C10": 1.37, "C11": 0.45, "H1": 0.03, "H2": 0.06, "H3": 0.07, "H4": 0.04, "H5": 0.06, "H6": 0.11, "H7": 0.07, "H8": 0.52, "H9": 0.07, "H10": 0.43, "H11": 0.45, "N1": -0.7, "N2": -0.84, "N3": -1.27}, "mean_basin_volumes_Å3": {"C": 9.8, "H": 5.4, "O": 17.9, "N": 14.6}}, "structure": {"cell": {"a": 7.883, "b": 7.318, "c": 8.233, "beta": 94.74}, "sites": [["C", "2a", 0.0299, 0, 0.1927], ["C", "2a", 0.0615, 0.8327, 0.7661], ["C", "2a", 0.091, 0.3788, 0.3416], ["C", "2a", 0.0948, 0.653, 0.833], ["C", "2a", 0.1532, 0.2639, 0.4689], ["C", "2a", 0.1707, 0.5487, 0.3277], ["C", "2a", 0.2428, 0.6267, 0.9284], ["C", "2a", 0.2887, 0.3158, 0.5761], ["C", "2a", 0.3068, 0.6023, 0.4339], ["C", "2a", 0.3606, 0.7722, 0.9621], ["C", "2a", 0.3689, 0.4853, 0.5606], ["H", "2a", -0.0018, 0.3946, 0.8991], ["H", "2a", 0.0225, 0.9364, 0.3119], ["H", "2a", 0.092, 0.1347, 0.4901], ["H", "2a", 0.1602, 0.0482, 0.1872], ["H", "2a", 0.1221, 0.6408, 0.2321], ["H", "2a", 0.2754, 0.4946, 0.9817], ["H", "2a", 0.3317, 0.2262, 0.6756], ["H", "2a", 0.3876, 0.0493, 0.9169], ["H", "2a", 0.3635, 0.7359, 0.4207], ["H", "2a", 0.4494, 0.159, 0.3351], ["H", "2a", 0.4839, -0.0369, 0.2259], ["O", "2a", 0.5003, 0.7617, 0.0469], ["N", "2a", 0.1673, 0.9693, 0.8007], ["N", "2a", 0.3093, 0.9366, 0.8957], ["N", "2a", 0.5065, 0.5298, 0.6659]], "relaxed_in": "r²SCAN+rVV10", "starting_structure": "a measured one from the Crystallography Open Database"}, "ground_state": {"method": "r²SCAN+rVV10", "program": "our DFT code", "energy_above_hull_meV_per_atom": 193, "magnetic_order": "none"}, "notes_on_the_results": {"notes": ["The basins leave out 3% of the cell, where the density is under 0.001 electrons per bohr³.", "The remaining notes are on the crystal's structure and ground state.", "Its volume ends 7% smaller and its cell's c ends 8% shorter than in the measured structure from which it began. The calculation leaves out thermal and zero-point expansion."]}, "run_times": {"this_property": ["Our DFT code, r²SCAN+rVV10 single point with Bader charges (52 atoms, 90 k-points): 36 s on 16 vCPUs (AMD EPYC)."]}}